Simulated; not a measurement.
{"defect": "a dangling bond on N, backed by two Si", "passivant": "H", "place": "3.3 Å into the amorphous Si₃N₄ from interface 1, the metal face, (0001), of Al₀.₂₅Ga₀.₇₅N under Si₃N₄", "stack": "Si₃N₄ on the polar faces of Al₀.₂₅Ga₀.₇₅N", "series": ["one dangling bond's passivants (at H170, a dangling bond on N, backed by two Si) in a stack of Si₃N₄ on the polar faces of Al₀.₂₅Ga₀.₇₅N, by the passivant", "H on the dangling bonds in a stack of Si₃N₄ on the polar faces of Al₀.₂₅Ga₀.₇₅N", "H, at the dangling bond that H170 leaves in a stack of Si₃N₄ on the polar faces of Al₀.₂₅Ga₀.₇₅N, and in stacks of the same bonding, by the channel's share of Al"], "model": "The clean cell has 292 atoms and is 11.5 × 11.5 Å in the plane. It repeats 12 Å of Al₀.₂₅Ga₀.₇₅N and 11 Å of amorphous Si₃N₄, with no vacuum. In the plane the Al₀.₂₅Ga₀.₇₅N has r²SCAN's lattice constant of GaN (a = 3.184 Å). About a quarter of each plane's cations are Al, at random, but its band edges are an ordered alloy's. The film is one small network of about 3.0 g/cm³, which stands in for the glass. 10% of its atoms are H, which its band edges and permittivity leave out. Interface 1 has ten Ga–N and three Al–N bonds to the film. Interface 2 has seven N–Si bonds to the film, with three threefold N atoms left unbonded to it. Both faces' bonding was chosen by counting electrons, to fill every bond and to offset the crystal's polarisation. In r²SCAN the highest filled level, which lies mostly on N in the film, is 0.5 eV over the channel's valence edge. The cell has one twofold N atom, five fourfold N atoms and one fivefold Si atom. The cell has the bonds of a model of Si₃N₄ on the polar faces of GaN. That is one of 48 networks that were annealed by switching bonds under a model of springs, with 21 H atoms on chosen sorts of site. The learned potential PET-MAD relaxed the lowest, and r²SCAN chose among eight for a low energy, a clean gap, a small field in the channel and a usual density. The cell was aged until 47 anneals and pushes with PET-MAD proposed nothing that r²SCAN put 0.01 eV lower. r²SCAN then relaxed its atoms and its period. A real interface has many local structures, and this is only one.", "method": "Plane-wave PAW DFT in our DFT code, with waves that fade out about a cutoff of 510 eV and end at 561, the one k-point (¼, ¼, ¼) and 0.01 eV of Gaussian smearing. The meta-GGA r²SCAN and the screened hybrid HSE06 each relaxed all the atoms, at a fixed lattice. The learned potential PET-MAD, which knows no charge, relaxed 20 starts of the bare defect and 14 with the passivant, and proposed their forms. Rough neutral single points, and then the relaxed states' orbitals, suggested which charges could be stable with the Fermi level between about 0.3 and 5.0 eV on HSE06's scale below. No charge past ±4 was tried, nor past ±2 in a cell that differs from the clean one only by an O atom or an added H. r²SCAN relaxed the likeliest forms, and any that were built by rule, with the charge +1, 0 or −1 when bare and 0 with the passivant. In each charge that the passivated one held, it also relaxed any new form among the lowest two that another learned potential found from those forms and 32 or more distortions. A state of the lone interstitial had counted only by a dangling bond that the defect had made further out, so its charge and those beside it then had two more rounds of the search from distortions. HSE06 relaxed the lowest of them, and further starts. Each charge's lowest state was then solved again with a free spin and a search for lower electronic states. A charge counts only if it stays at the defect, and its periodic images are removed by this study's own solution of Komsa and Pasquarello's model for layered dielectrics. The single points are only of the charges that HSE06 holds. So small a cell can't show a shallow level. A layer's band edges are calculated apart, in the same functional on a k-mesh, and lined up by the potential at its inner atoms. They are the bulk material's, and lack a thin layer's confinement, though a monolayer's are those of the lone sheet. A crystal's have r²SCAN's shift from spin–orbit coupling, which nothing else has, and a glass's lie in the tails of its bands. No energy has vibrations or temperature.", "known_errors": "Against 10 measured activation energies of H₂'s reaction with dangling bonds and of the H's loss, with zero-point terms, HSE06 was 0.35 eV off on average (16% of their size). That missed our marks, but beat predicting no change between like cases. The others' mean misses were: HISS 0.36 eV (17%), r²SCAN 0.39 eV (18%). At the Si and Ge of a channel, its barriers counted from H₂ in the gas were on average 0.33 eV too low (21%), and its energies to free an H atom 0.48 eV too high (18%). Some of the measured barriers count from H₂ dissolved in the oxide, which could move that first error by 0.1 eV (6%) either way. Those are all in Si, SiGe, SiC or SiO₂, and no other material's, passivant's or step's energy was checked. r²SCAN's anharmonic X–H stretches were on average 2.6% from 12 measured ones, some of them on free surfaces. That failed our check, as it did no better between like cases than predicting no change. Against 10 measured levels of dangling bonds at Si and SiC under SiO₂, HSE06 was 0.58 eV off on average (28% of the gap). That failed our check, as it did no better between like cases than predicting no change. On Si its +1/0 levels were on average 0.31 eV too low (28%), and its 0/−1 levels 0.13 eV too high (12%). On SiC those of a C adatom over a second-layer C, which may not be the measured centre, were 2.01 eV too high (62%). On the hollow site, which was tried afterwards, its +1/0 level was 0.43 eV too low (13%), and its 0/−1 level 0.92 eV too high (28%). Against 46 measured levels of main-group defects in bulk crystals, placed in the middle of such stacks' channels, HSE06 gave a value for 43, and was 0.13 eV off on average (7% of the gap). That missed our marks, but beat predicting no change between like cases. Against 24 measured levels of transition metals placed likewise, HSE06 was 0.18 eV off on average (13% of the gap). That passed our check. Against 9 measured levels in insulators, which are less surely assigned, HSE06 gave a value for 7, and was 0.54 eV off on average (8% of the insulator's calculated gap), mostly too low. That missed our marks, but beat predicting no change between like cases. Against 36 measured valence offsets at insulators, HSE06 was 0.73 eV off on average (36% of their size), mostly too low. That missed our marks, but beat predicting no change between like cases. HSE06's isotropic hyperfine couplings were a median of 22% from 9 measured ones. That missed our marks, but beat predicting no change between like cases. This stack's HSE06 barrier for holes from Al₀.₂₅Ga₀.₇₅N into amorphous Si₃N₄, at its (0001) face, is 0.83 eV (19% of the latter layer's calculated gap) under one laboratory's measurement. This stack's HSE06 barrier for electrons from Al₀.₂₅Ga₀.₇₅N into amorphous Si₃N₄, at its (0001) face, is 0.70 eV (94%) over one laboratory's measurement. At the nitride's K centre (a dangling bond on Si with three N behind it), HSE06 had the neutral's spin on that Si, as measured, at 6 of 6 sites, and the measured negative U at 2 of 6 sites (with no value at 1). The mean of its two levels was 1.22 eV too low (27% of the gap). This is no independent check. A 4×4 k-mesh moved r²SCAN's formation energies of seven defects by up to 0.03 eV (about 1%) in a stack on Si that is 12 Å wide, and a Si vacancy's by 0.18 eV (about 5%) in one of 11 Å. The search for forms had one round unless the method says two, and it can miss a lower one, above all in a glass. After one round, a harder search put some charge over 0.1 eV lower in r²SCAN in 18 of 70 random defects, by 0.55 eV on average (19% of those formation energies) and up to 1.3. After two, a third round did so in 8 of 50 others, by 0.47 eV on average (23% of those formation energies) and up to 1.0. A state with fewer than two unpaired electrons had our DFT code's light search for lower electronic states, and its standard one lowered none of 180 such states. In 139 defects, VASP's r²SCAN levels on the same structures differed by 0.02 eV on average (0.8% of the first layer's HSE06 gap). In 73 cases drawn at random, a wider search from another seed found a passivated form over 0.1 eV lower in r²SCAN for 21, by up to 3.44 eV (74% of its binding energy). In 69 cases, VASP's r²SCAN binding energy on the same structures differed by 0.03 eV on average (0.5%).", "notes": ["The passivated site is the clean stack's own, which was built round this H.", "In each charge the search preferred forms in which the passivant stays as a cap on that atom. One with other bonds can be lower.", "The lone interstitial: In HSE06's charge +1 it brings the new bond N245–H293. In HSE06's charge −1 it brings the new bonds H164–N175 and Si224–H293. In HSE06's charge 0 the defect's rebonding has left Si196 short of a bond, about 7 Å away and 0.7 Å into the amorphous Si₃N₄ from interface 2, the N face, (000-1), of Al₀.₂₅Ga₀.₇₅N under Si₃N₄. In HSE06's charge 0 the defect's rebonding has left Si224 short of a bond, about 4 Å away and 2.4 Å into the amorphous Si₃N₄ from interface 2, the N face, (000-1), of Al₀.₂₅Ga₀.₇₅N under Si₃N₄. In charge 0 an unpaired electron is centred there. A carrier on such an atom counts as staying at the defect, but the place given and the model of the images don't follow it there. In HSE06's charge −1 one of the stack's own H atoms has left its bond (N6–H164), which makes another defect. Its energy and levels include that reaction.", "Where a charge has rebonded, that goes into its binding and reaction energies too.", "In HSE06 the valence band of amorphous Si₃N₄ reaches into the gap of Al₀.₂₅Ga₀.₇₅N, to 0.60 eV, so a level or a Fermi level under that lies in that band.", "Bare: In HSE06's charge −1 every held start rebonded, so that the defect left the site at which it was made, or spread into the glass. A level to a charge that stayed includes that rearrangement, which needn't be undone when the carrier returns.", "Bare: A level within about 1 eV of an edge of amorphous Si₃N₄ may be that of a carrier which the glass traps by itself, beside the defect.", "With the passivant: No other charge was run, as no form had an orbital at the defect that could take one in that range. This cell can't show a shallow level.", "The interstitial H that some binding energies count from isn't at the named place in every charge. In HSE06 its charge −1 lies 3.3 Å into the amorphous Si₃N₄."], "conventions": "Edges, levels and orbitals count from each functional's own valence edge of Al₀.₂₅Ga₀.₇₅N, where that layer comes nearest to the bare defect, though a lone interstitial inside that layer counts from the edge at its own place. A built-in field makes that edge vary with depth, which moves any energy that changes the charge. A binding energy is what it takes to remove the passivant, and a reaction energy is negative where passivation gives energy off. An energy at an edge or at mid-gap has the Fermi level there in Al₀.₂₅Ga₀.₇₅N, and each defect in its lowest held charge. Atoms keep their numbers in the clean stack, added ones follow those, and z runs across the layers. Each near atom is at its periodic image nearest the defect, so a bond may cross the cell's edge. An IAO charge is an atom's charge in our DFT code's intrinsic atomic orbitals.", "band_edges_eV": {"HSE06": {"Al₀.₂₅Ga₀.₇₅N": {"valence": 0.0, "conduction": 3.72}, "amorphous Si₃N₄": {"valence": 0.6, "conduction": 5.05}}, "HISS": {"Al₀.₂₅Ga₀.₇₅N": {"valence": 0.0, "conduction": 4.6}, "amorphous Si₃N₄": {"valence": 0.54, "conduction": 5.82}}, "TASK": {"Al₀.₂₅Ga₀.₇₅N": {"valence": 0.0, "conduction": 3.68}, "amorphous Si₃N₄": {"valence": 0.68, "conduction": 5.19}}, "r²SCAN": {"Al₀.₂₅Ga₀.₇₅N": {"valence": 0.0, "conduction": 2.9}, "amorphous Si₃N₄": {"valence": 0.68, "conduction": 4.23}}, "G₀W₀ from HSE06, in the bulk crystal, on HSE06's scale, with no like correction to the defect's levels": {"known_error": "G₀W₀'s edges aren't shown to be better than the hybrids'. It has no vertex terms or vibrations, its gap of Si is 1.41 eV, or 26% over the 1.12 measured at room temperature, and a start from r²SCAN made seven crystals' gaps 6 to 15% narrower.", "Al₀.₂₅Ga₀.₇₅N": {"valence": -0.83, "conduction": 3.66}}}, "binding_energy_eV": {"against a free H atom": {"with both in charge 0": {"HSE06": 4.79, "HISS": 4.87, "r²SCAN": 4.72}, "at the valence edge": {"HSE06": 4.5, "HISS": 4.38, "r²SCAN": 4.72}, "at mid-gap": {"HSE06": 3.84, "HISS": 3.85, "r²SCAN": 3.71}, "at the conduction edge": {"HSE06": 1.98, "HISS": 1.54, "r²SCAN": 2.26}}, "against interstitial H, as found at one place 5.7 Å into the amorphous Si₃N₄": {"at the valence edge, where HSE06 gives that the charge +1": {"HSE06": 0.12, "r²SCAN": 0.81}, "at mid-gap, where HSE06 gives that the charge +1": {"HSE06": 1.32, "r²SCAN": 1.25}, "at the conduction edge, where HSE06 gives that the charge −1": {"HSE06": -1.22, "r²SCAN": -0.73}}}, "reaction_energy_at_mid-gap_eV": {"exchanging atoms with H₂ molecules": {"HSE06": -1.57, "HISS": -1.58, "r²SCAN": -1.37}}, "effect on the gap of Al₀.₂₅Ga₀.₇₅N": {"bare, it has a deep level in the gap, with a charge that has rebonded; with the passivant, it is neutral across the gap": ["HSE06", "HISS", "r²SCAN"]}, "lowest_held_charges_as_the_Fermi_level_rises_through_that_gap": {"bare": {"HSE06": ["+1", "0", "−1"], "HISS": ["+1", "0", "−1"], "TASK": ["0", "−1"], "r²SCAN": ["0", "−1"]}, "passivated": {"HSE06": ["0"], "HISS": ["0"], "r²SCAN": ["0"]}}, "charge_transition_levels_eV": {"bare": {"+1/0": {"HSE06": 0.29, "HISS": 0.49, "TASK": -0.43}, "0/−1": {"HSE06": 0.91, "HISS": 1.28, "TASK": 0.29, "r²SCAN": 0.44}}, "passivated": "No deep level was found."}, "agreement_of_the_functionals": {"spread_of_the_binding_energy_at_mid-gap": "0.14 eV, or 4% of HSE06's binding energy", "all_give_the_reaction_with_the_elements_one_sign": true, "all_give_one_effect_on_the_gap": true}, "bare_at_mid-gap_in_HSE06": [{"charge": "−1", "net_spin_moment_mu_B": 0, "atoms": [{"atom": "N169", "bonds_angstrom": {"Si208": 1.707, "Si199": 1.715, "Si231": 1.803}, "bond_angles_degrees": [88.9, 89.0, 110.6], "iao_charge": -1.14, "iao_charge_in_the_clean_stack": -1.04}, {"atom": "N155", "bonds_angstrom": {"H156": 1.025, "Si215": 1.686, "Ga150": 1.922}, "bond_angles_degrees": [112.3, 112.8, 133.9], "iao_charge": -0.98, "iao_charge_in_the_clean_stack": -0.91}, {"atom": "Si231", "bonds_angstrom": {"N278": 1.698, "N266": 1.722, "N280": 1.755, "N169": 1.803}, "bond_angles_degrees": [87.0, 88.6, 113.6, 114.1, 122.3, 127.6], "iao_charge": 1.47, "iao_charge_in_the_clean_stack": 1.49}], "new_bonds_angstrom": {"N169–Si231": 1.8}, "broken_bonds_angstrom": {"N155–Si231": 3.08}, "largest_move_of_a_host_atom_angstrom": {"within 5 Å": 0.77, "beyond": 0.16}, "included_correction_for_periodic_images_eV": 0.11}], "passivated_in_HSE06": [{"charge": "0", "net_spin_moment_mu_B": 0, "atoms": [{"atom": "N169", "bonds_angstrom": {"H170": 1.01, "Si208": 1.686, "Si199": 1.707}, "bond_angles_degrees": [110.4, 112.0, 118.4], "iao_charge": -1.04, "iao_charge_in_the_clean_stack": -1.04}, {"atom": "H170", "bonds_angstrom": {"N169": 1.01}, "iao_charge": 0.3, "iao_charge_in_the_clean_stack": 0.3}], "distances_across_the_defect_angstrom": {"N169–H170": 1.01}, "largest_move_of_a_host_atom_angstrom": {"within 5 Å": 0.0, "beyond": 0.01}, "included_correction_for_periodic_images_eV": 0.0, "near_atoms_angstrom": {"N169": [0.08, -0.39, -0.3], "H170": [-0.08, 0.4, 0.3], "Si199": [1.49, -1.25, 0.13], "Si208": [0.03, -0.15, -1.97], "N264": [1.94, -0.49, 1.57], "N287": [0.28, 1.72, 2.04], "N243": [-1.05, 1.05, -2.4], "N275": [1.96, 2.08, -0.03], "N151": [1.67, 0.49, -2.45], "N280": [0.98, -2.87, -0.13], "Si225": [0.68, 2.87, 0.85], "N266": [-0.18, -1.77, -2.52], "H152": [2.34, -0.18, -2.02], "N262": [-0.66, 3.14, -0.19], "Si206": [2.84, 1.04, 1.11], "H166": [-2.31, 1.34, 1.8], "Si165": [-1.19, 1.29, 2.75], "Si231": [-0.28, -2.99, -1.33], "N185": [2.91, -1.32, -0.89]}}], "hydrogen's_vibrations_in_r²SCAN": {"charge": "0", "stretches_with_only_that_bond's_atoms_moving_per_cm": [{"bond": "N169–H170", "length_angstrom": 1.011, "with_H": {"harmonic": 3522, "anharmonic_fundamental": 3355}, "with_D": {"harmonic": 2573, "anharmonic_fundamental": 2484}}], "harmonic_modes_of_its_H_with_all_other_atoms_held_per_cm": [675, 1026, 3409], "their_zero_point_energy_eV": {"H": 0.317, "D": 0.224}}, "run_times": ["r²SCAN relaxation in our DFT code, 32 runs (291 to 293 atoms): 58 to 576 s each on 16 vCPUs (AMD EPYC, AMD EPYC 9755, Intel Xeon, Intel Xeon 6975P-C).", "search of the defect's forms with the learned potential PET-MAD, 4 runs (291 to 293 atoms): 223 to 745 s each on 16 vCPUs (AMD EPYC, Intel Xeon).", "r²SCAN single point with a search for lower states in our DFT code, 9 runs (291 to 293 atoms): 110 to 576 s each on 16 vCPUs (AMD EPYC, Intel Xeon, Intel Xeon 6975P-C).", "r²SCAN rough single points on the proposed forms in our DFT code, 6 runs (291 to 293 atoms): 67 to 374 s each on 16 vCPUs (AMD EPYC, Intel Xeon).", "HSE06 relaxation in our DFT code, 3 runs (292 to 293 atoms): 342 to 608 s each on 16 vCPUs (AMD EPYC, AMD EPYC 9755, Intel Xeon 6975P-C).", "HSE06 single point with a search for lower states in our DFT code, 5 runs (291 to 292 atoms): 36 to 41 s each on one H200.", "HSE06 relaxation in our DFT code, 3 runs (291 to 292 atoms): 16 to 42 s each on one H200.", "HSE06 relaxation in our DFT code, 4 runs (291 to 293 atoms): 17 to 31 s each on one H100.", "HISS single point with a search for lower states in our DFT code, 4 runs (291 to 292 atoms): 50 to 59 s each on one H200.", "TASK single point with a search for lower states in our DFT code, 4 runs (291 to 292 atoms): 134 to 180 s each on 16 vCPUs (AMD EPYC).", "relaxations with a learned potential, and not DFT, 11 runs (292 to 293 atoms): 7 to 20 s each on one shared H100.", "HISS single point with a search for lower states in our DFT code (292 atoms): 67 s on one H100.", "r²SCAN displacements of hydrogen in our DFT code (292 atoms): 631 s on 16 vCPUs (AMD EPYC).", "HSE06 relaxation in our DFT code (293 atoms): 917 s on 32 vCPUs (Intel Xeon).", "HSE06 single point with a search for lower states in our DFT code, 3 runs (293 atoms): 617 to 1,173 s each on 32 vCPUs (AMD EPYC, AMD EPYC 9755, Intel Xeon).", "r²SCAN relaxation in our DFT code, 10 runs (292 to 293 atoms): 12 to 26 s each on one H100.", "r²SCAN single point with a search for lower states in our DFT code, 3 runs (293 atoms): 14 to 20 s each on one H100.", "HSE06 single point with a search for lower states in our DFT code (293 atoms): 40 s on one H100."]}